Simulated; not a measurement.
{"formula": "Mo3Cr5", "space_group": "Cmmm", "property": "Bader charges", "method": {"name": "r²SCAN, with Bader's analysis of the density", "program": "our DFT code", "known_error": "In our tests on over 100 crystals, our DFT code's and VASP's mean charges of an element differed by 0.01 e in the median, and by about 0.3 e at most, in perchlorates, where our DFT code's match a calculation with all the electrons."}, "notes": ["Sites are numbered by element in the order of the structure's list, and are given only where an element's atoms differ by 0.05 e or more.", "A Bader charge is not an oxidation state: in a salt it's usually smaller, and in an alloy it also counts how the atoms share the space.", "Our own script averages the atoms' charges, and gives any maximum of the density on a bond between two like atoms of a non-metal or metalloid to those atoms.", "Electrons between the atoms, as in an electride, count as an atom's unless the density has a maximum there.", "The remaining notes are on the crystal's structure and ground state.", "r²SCAN puts the magnetic metals Cr, Fe and Co too low in energy beside many of their compounds, so one that has been made can seem unstable, most of all where that element is among its competing phases.", "r²SCAN can give a metal moments that are too large, or that the real one lacks, and can choose the wrong order.", "r²SCAN's large moments on Cr made several metals' volumes over 5% too large in our tests."], "values": {"mean_charges_e": {"Mo": -0.3, "Cr": 0.18}, "charges_of_unlike_sites_e": {"Cr1": 0.24, "Cr2": 0.16, "Cr3": 0.17}, "mean_basin_volumes_Å3": {"Mo": 16.5, "Cr": 11.9}}, "structure": {"cell": {"a": 6.013, "b": 8.513, "c": 4.253}, "sites": [["Mo", "2a", 0, 0, 0], ["Mo", "4j", 0, 0.2545, 0.5], ["Cr", "2b", 0.5, 0, 0], ["Cr", "4e", 0.25, 0.25, 0], ["Cr", "4h", 0.2496, 0, 0.5]], "relaxed_in": "r²SCAN", "starting_structure": "a calculated one from the Alexandria database"}, "ground_state": {"method": "r²SCAN", "program": "our DFT code", "energy_above_hull_meV_per_atom": 152, "magnetic_order": "ferrimagnetic"}, "run_times": {"this_property": ["Our DFT code, r²SCAN single point with Bader charges (8 atoms, 768 k-points, spin-polarised): 52 s on 16 vCPUs (Intel Xeon)."]}}